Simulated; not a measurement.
{"material": "amorphous La₅₀Hf₂₈Nb₂₂ oxide", "family": "optical oxide films and glasses", "design": {"base": "La", "second": "Nb", "second_percent": 22, "third": "Hf", "third_percent": 28, "fourth": null, "fourth_percent": 0}, "nominal_atomic_percent": {"Hf": 9.79, "La": 17.48, "Nb": 7.69, "O": 65.03}, "method": "One cell of this glass, which learned potentials quenched from the melt and DFT then relaxed. One cell's values scatter about the glass's. Springs kept the hot anions from pairing. So fast a quench leaves more disorder than a real glass has, and the composition may really crystallise or unmix. VASP then calculated the cells in r²SCAN+rVV10 at one k-point, without spin. A learned potential proposes how the ions follow a strain or a field, and directions in which it slides are pinned. That can leave one cell's modulus a fifth too high. The moduli are Voigt's averages, an upper bound. Neighbours are counted within 1.32 times the cation's usual distance to its three nearest anions, and their means are over the cations. The mean bond length averages each kind of bond's median. The formation energy is from the elements' crystals and molecules, with no correction. The electrons' responses are plain r²SCAN's. The spectrum is of independent electrons on a finer mesh, with the empty bands raised by HSE06's shift. Tauc's line is fitted where α is 30,000 to 200,000 per cm, and no gap is given where it ends well below the cells' lowest transitions. The index is at 633 nm, from ε∞ in a finite field, with that spectrum's dispersion.", "check_against_measurements": {"summary": "Against measurements on dense films and bulk glasses of oxides and oxynitrides, this method's mean error, and its root-mean-square error in a change, were: density 1% low and 5% (45 cases); Young's modulus 18% low and 21% (29 cases); index 1% high and 3% (34 cases); dielectric constant κ 3% low and 37% (76 cases); Tauc gap 13% low and 23% (31 cases, and 1 with no value). Over amorphous materials of all sorts, they were 1% high and 2% for 50 bond lengths, and 1% high and 13% for 53 coordination numbers. No formation energy or thermal conductivity was compared.", "properties": {"density": {"bar": "met", "least_change_taken_as_resolved": "12%"}, "Young's modulus": {"bar": "missed, with an error in a change of 21% (23% among films), against a bar of 11% and 64% for predicting no change", "least_change_taken_as_resolved": "26%"}, "refractive index": {"bar": "missed, with an error in a change of 4.1% among films, against a bar of 3.5% and 19% for predicting no change", "least_change_taken_as_resolved": "7%"}, "dielectric constant κ": {"bar": "missed, with an error in a change of 37% (45% among films), against a bar of 15% and 90% for predicting no change", "least_change_taken_as_resolved": "57%"}, "Tauc gap": {"bar": "missed, with an error in a change of 23%, against a bar of 9% and 39% for predicting no change", "least_change_taken_as_resolved": "26%"}, "mean bond length": {"bar": "missed, with an error in a change of 2.7% among films, against a bar of 2% and 22% for predicting no change", "least_change_taken_as_resolved": "4%"}, "mean coordination number": {"bar": "missed, with an error in a change of 13% (15% among films), against a bar of 10% and 69% for predicting no change", "least_change_taken_as_resolved": "17%"}}}, "known_limit": "In the comparison with measurements, five of nine films with much La or Zr had a calculated κ of 1.6 to 1.8 times the measured one, though two of LaLuO₃ had a third too little. So a rise in κ that comes from adding either may not be real.", "atoms_in_the_cell": {"Hf": 10, "La": 18, "Nb": 8, "O": 67}, "density_g_per_cm3": 6.824, "youngs_modulus_gpa": 96.144, "mean_coordination": 6.528, "mean_bond_length_angstrom": 2.287, "formation_energy_ev_per_atom": -3.59, "static_dielectric_constant": 23.832, "refractive_index": 2.109, "tauc_gap_ev": 4.723, "bulk_modulus_gpa": 100.144, "shear_modulus_gpa": 35.875, "electronic_dielectric_constant": 4.296, "hse06_gap_between_levels_at_gamma_ev": 4.528, "failures": [], "structure_from_the_learned_potential": {"cubic_cell_side_angstrom": 11.464, "positions_angstrom": {"Hf": [[4.061, 10.024, 8.528], [8.337, 2.956, 0.297], [4.375, 0.937, 3.203], [7.497, 6.252, 6.862], [1.092, 7.99, 5.773], [1.458, 6.12, 0.558], [7.297, 2.95, 8.497], [1.034, 7.372, 8.981], [3.017, 11.196, 5.622], [3.521, 2.317, 8.443]], "La": [[5.683, 0.583, 11.051], [10.722, 0.391, 4.159], [1.381, 4.571, 6.786], [6.268, 0.331, 6.362], [4.364, 6.233, 8.662], [5.004, 8.086, 4.836], [10.68, 10.641, 7.964], [4.295, 4.145, 0.374], [10.699, 4.561, 3.585], [2.134, 9.791, 2.714], [10.148, 11.223, 0.261], [7.274, 6.04, 2.631], [11.35, 3.673, 9.961], [1.543, 2.335, 1.78], [7.473, 9.069, 9.443], [7.026, 10.305, 2.48], [4.794, 8.238, 0.482], [4.942, 3.976, 5.444]], "Nb": [[8.618, 8.858, 5.328], [9.966, 7.181, 11.322], [9.691, 2.561, 6.608], [1.959, 10.409, 10.811], [7.764, 2.196, 3.214], [7.082, 5.564, 10.489], [2.596, 5.853, 3.611], [10.527, 8.219, 2.812]], "O": [[1.836, 4.113, 0.067], [9.644, 2.889, 8.433], [2.249, 6.965, 7.231], [5.957, 8.058, 2.551], [0.103, 8.482, 7.488], [11.263, 10.048, 2.733], [9.847, 8.787, 0.906], [2.743, 4.293, 4.723], [1.348, 0.005, 0.862], [2.683, 7.799, 4.256], [6.779, 4.444, 0.691], [4.269, 1.429, 5.271], [2.217, 9.221, 9.196], [5.994, 4.335, 9.385], [3.543, 11.203, 10.24], [4.101, 2.395, 10.321], [5.568, 2.24, 7.691], [4.941, 8.464, 9.425], [2.522, 6.429, 10.209], [0.313, 10.949, 10.016], [10.178, 2.131, 0.076], [9.15, 10.633, 9.638], [4.548, 5.859, 3.912], [0.695, 7.504, 2.189], [0.268, 5.568, 8.624], [10.613, 4.062, 5.915], [6.406, 0.849, 3.816], [2.598, 9.076, 0.538], [8.014, 1.539, 7.089], [5.561, 6.275, 6.547], [8.69, 8.919, 3.356], [7.041, 6.675, 8.88], [0.936, 6.113, 4.876], [3.222, 0.424, 7.582], [5.272, 6.208, 11.016], [2.32, 0.582, 3.627], [6.676, 3.649, 3.79], [8.937, 0.436, 2.602], [10.882, 5.501, 0.203], [4.738, 11.168, 1.67], [7.767, 6.832, 4.933], [0.425, 7.705, 10.933], [4.191, 10.381, 4.163], [9.456, 10.433, 5.837], [8.972, 2.144, 4.71], [1.569, 2.805, 8.497], [3.214, 6.278, 1.644], [9.611, 7.599, 9.633], [1.291, 4.867, 2.486], [10.646, 8.125, 4.783], [9.604, 6.518, 2.504], [6.9, 9.647, 5.14], [8.59, 4.404, 10.254], [3.892, 2.569, 2.136], [11.429, 2.404, 3.276], [8.367, 8.159, 7.103], [7.814, 4.309, 6.976], [5.928, 10.849, 8.602], [7.052, 1.737, 1.355], [4.037, 9.619, 6.582], [6.651, 9.883, 0.085], [7.444, 1.919, 10.221], [10.967, 1.226, 6.521], [1.376, 10.024, 5.362], [8.842, 3.541, 2.24], [3.654, 4.135, 7.492], [7.941, 6.899, 0.197]]}}, "structure_relaxed_by_dft": {"cubic_cell_side_angstrom": 11.408, "positions_angstrom": {"Hf": [[4.034, 9.977, 8.493], [8.319, 2.953, 0.306], [4.332, 0.937, 3.185], [7.493, 6.207, 6.843], [1.067, 7.953, 5.744], [1.473, 6.123, 0.556], [7.256, 2.897, 8.433], [0.961, 7.329, 8.936], [2.983, 11.144, 5.603], [3.497, 2.297, 8.384]], "La": [[5.655, 0.589, 10.995], [10.726, 0.418, 4.161], [1.368, 4.547, 6.742], [6.252, 0.286, 6.321], [4.318, 6.214, 8.608], [5.004, 8.036, 4.824], [10.636, 10.644, 7.914], [4.265, 4.123, 0.368], [10.65, 4.619, 3.55], [2.156, 9.727, 2.698], [10.1, 11.157, 0.265], [7.201, 5.985, 2.63], [11.312, 3.646, 9.931], [1.508, 2.325, 1.759], [7.458, 9.006, 9.432], [6.976, 10.262, 2.478], [4.785, 8.203, 0.465], [4.935, 3.941, 5.428]], "Nb": [[8.609, 8.791, 5.302], [9.879, 7.07, 11.299], [9.636, 2.585, 6.575], [1.936, 10.317, 10.757], [7.742, 2.182, 3.202], [7.045, 5.533, 10.434], [2.605, 5.819, 3.594], [10.456, 8.221, 2.744]], "O": [[1.853, 4.092, 0.064], [9.581, 2.883, 8.415], [2.203, 6.924, 7.21], [5.903, 8.023, 2.543], [0.059, 8.454, 7.444], [11.209, 10.013, 2.7], [9.802, 8.751, 0.861], [2.733, 4.251, 4.691], [1.336, 11.389, 0.859], [2.687, 7.761, 4.256], [6.744, 4.411, 0.687], [4.221, 1.418, 5.253], [2.188, 9.161, 9.128], [5.984, 4.303, 9.32], [3.528, 11.115, 10.22], [4.089, 2.371, 10.249], [5.528, 2.224, 7.603], [4.926, 8.427, 9.388], [2.486, 6.397, 10.143], [0.322, 10.921, 9.948], [10.164, 2.126, 0.11], [9.123, 10.566, 9.597], [4.563, 5.817, 3.881], [0.713, 7.469, 2.229], [0.224, 5.522, 8.571], [10.52, 4.101, 5.884], [6.352, 0.86, 3.801], [2.56, 8.963, 0.531], [8.002, 1.47, 7.088], [5.559, 6.244, 6.51], [8.639, 8.878, 3.324], [7.013, 6.632, 8.821], [0.938, 6.075, 4.851], [3.169, 0.403, 7.564], [5.233, 6.165, 10.955], [2.269, 0.59, 3.614], [6.649, 3.642, 3.782], [8.901, 0.459, 2.61], [10.878, 5.444, 0.234], [4.657, 11.09, 1.657], [7.776, 6.777, 4.904], [0.397, 7.671, 10.903], [4.159, 10.333, 4.134], [9.435, 10.386, 5.786], [8.905, 2.124, 4.726], [1.549, 2.775, 8.448], [3.232, 6.261, 1.638], [9.573, 7.455, 9.583], [1.31, 4.849, 2.462], [10.582, 8.047, 4.731], [9.529, 6.508, 2.346], [6.88, 9.597, 5.11], [8.623, 4.444, 10.28], [3.865, 2.564, 2.122], [11.359, 2.456, 3.28], [8.33, 8.122, 7.081], [7.783, 4.247, 6.913], [5.895, 10.809, 8.573], [7.024, 1.716, 1.352], [4.028, 9.576, 6.544], [6.661, 9.874, 0.111], [7.434, 1.924, 10.175], [10.959, 1.28, 6.478], [1.329, 9.987, 5.338], [8.797, 3.557, 2.242], [3.628, 4.126, 7.465], [7.821, 6.951, 0.155]]}}, "run_times": ["melt and quench on the learned potential PET-MAD-S 1.6 (with VASP's single points, to correct its pressure), 6 runs (97 to 103 atoms): 5,830 to 15,324 s each on 4 vCPUs (AMD EPYC).", "r²SCAN+rVV10 relaxation in VASP, 6 runs (97 to 103 atoms): 399 to 1,949 s each on 16 vCPUs (AMD EPYC, Intel Xeon).", "r²SCAN response to a field in VASP, 4 runs (103 atoms): 2,314 to 6,609 s each on 16 vCPUs (AMD EPYC, Intel Xeon).", "r²SCAN response to a field in VASP (again, by damped steps, as the Born charges had missed their sum rule) (103 atoms): 7,105 s on 16 vCPUs (AMD EPYC).", "r²SCAN+rVV10 force constants in VASP, 4 runs (103 atoms): 791 to 1,951 s each on 16 vCPUs (AMD EPYC, Intel Xeon).", "r²SCAN+rVV10 elastic constants in VASP, 6 runs (97 to 103 atoms): 1,760 to 3,124 s each on 16 vCPUs (AMD EPYC).", "HSE06 levels in VASP, 4 runs (103 atoms): 394 to 792 s each on 16 vCPUs (AMD EPYC, Intel Xeon).", "r²SCAN optical spectrum in VASP, 4 runs (103 atoms): 900 to 2,115 s each on 16 vCPUs (AMD EPYC, Intel Xeon)."]}